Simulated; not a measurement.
{"formula": "LiNb3O8", "space_group": "P2_1/c", "property": "orbital make-up of the electronic states", "method": {"name": "r²SCAN, with Löwdin's projections of the states", "program": "our DFT code", "known_error": "In our tests on 61 crystals, our DFT code and VASP agreed within 0.05 eV on a centre and 1 point on a share nine times in ten, but another choice of orbitals often changes a share by 10 to 60% of itself, and typically moves a centre by 0.1 eV, or by 0.3 for an early metal's d and 0.7 for a metal's p."}, "notes": ["Our DFT code projects the states on free atoms' orbitals, made orthogonal by Löwdin's method, and our own script averages over energy, so counts and shares are approximate.", "A shell's centre is the mean energy of the middle 80% of its filled states, over all its element's atoms, and its marks are the means around their 10% and 90% points. Its count includes its share of the bonds, so a formally empty shell has one too.", "What a shell has below the lowest energy that is counted, as in the 2s bands of N, O and F, is left out, so its count can be short.", "Energies are from the valence-band top, and states are counted down to −12 eV. A shell may have gaps between its marks, so its centre is a mean and needn't be a level. Weight in a distant band can pull a mark far out, and the centre too.", "The shares of the highest filled and the lowest empty state are means over any states that are degenerate with them. Those within 0.3 eV can differ, since a flatter band nearby can outweigh that state.", "The rest of the states lies in shells that aren't named, such as most elements' outer s, or in no orbital, as between the atoms. Most metals' empty p shells aren't projected on, so their neighbours' counts and shares take in part of that weight.", "The remaining notes are on the crystal's structure and ground state.", "In a wide-gap oxide of Ti, V, Nb, Ta, Mo or W, the gap in r²SCAN is typically 0 to 15% below the measured edge of absorption, by our tests."], "values": {"filled_shells": {"Nb 4d": {"electrons_per_atom": 2.5, "centre_eV": -3.41, "lower_mark_eV": -4.7, "upper_mark_eV": -1.4}, "O 2p": {"electrons_per_atom": 4.8, "centre_eV": -2.07, "lower_mark_eV": -4.4, "upper_mark_eV": -0.4}}, "shares_within_0.3_eV_of_the_valence_band_top_percent": {"O 2p": 96, "Nb 4d": 2, "the rest": 2}, "shares_within_0.3_eV_of_the_conduction_band_bottom_percent": {"Nb 4d": 84, "O 2p": 12, "the rest": 4}, "shares_of_the_highest_filled_state_percent": {"O 2p": 98, "Nb 4d": 1, "the rest": 1}, "shares_of_the_lowest_empty_state_percent": {"Nb 4d": 88, "O 2p": 9, "the rest": 3}}, "structure": {"cell": {"a": 7.492, "b": 5.025, "c": 15.326, "beta": 107.31}, "sites": [["Li", "4e", 0.2395, 0.2426, 0.0794], ["Nb", "4e", 0.0189, 0.7417, 0.1648], ["Nb", "4e", 0.2516, 0.7453, 0.4257], ["Nb", "4e", 0.4912, 0.2336, 0.3314], ["O", "4e", 0.0003, 0.0626, 0.0986], ["O", "4e", 0.085, 0.584, 0.7838], ["O", "4e", 0.1479, 0.0668, 0.451], ["O", "4e", 0.2364, 0.5975, 0.155], ["O", "4e", 0.2789, 0.0813, 0.8451], ["O", "4e", 0.3527, 0.6032, 0.5395], ["O", "4e", 0.4143, 0.068, 0.2177], ["O", "4e", 0.4612, 0.578, 0.8994]], "relaxed_in": "r²SCAN", "starting_structure": "a measured one from the Crystallography Open Database"}, "ground_state": {"method": "r²SCAN", "program": "our DFT code", "energy_above_hull_meV_per_atom": 0, "magnetic_order": "none"}, "run_times": {"this_property": ["Our DFT code, r²SCAN single point with density of states (48 atoms, 60 k-points, 352-point k-mesh for the density of states): 80 s on 16 vCPUs (AMD EPYC)."]}}